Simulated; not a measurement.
{"formula": "CsCaGaTe3", "space_group": "Cmcm", "property": "orbital make-up of the electronic states", "method": {"name": "r²SCAN+rVV10, with Löwdin's projections of the states", "program": "our DFT code", "known_error": "In our tests on 61 crystals, our DFT code and VASP agreed within 0.05 eV on a centre and 1 point on a share nine times in ten, but another choice of orbitals often changes a share by 10 to 60% of itself, and typically moves a centre by 0.1 eV, or by 0.3 for an early metal's d and 0.7 for a metal's p."}, "notes": ["Our DFT code projects the states on free atoms' orbitals, made orthogonal by Löwdin's method, and our own script averages over energy, so counts and shares are approximate.", "A shell's centre is the mean energy of the middle 80% of its filled states, over all its element's atoms, and its marks are the means around their 10% and 90% points. Its count includes its share of the bonds, so a formally empty shell has one too.", "Energies are from the valence-band top, and states are counted down to −17 eV. A shell may have gaps between its marks, so its centre is a mean and needn't be a level. Weight in a distant band can pull a mark far out, and the centre too.", "The shares of the highest filled and the lowest empty state are means over any states that are degenerate with them. Those within 0.3 eV can differ, since a flatter band nearby can outweigh that state.", "The rest of the states lies in shells that aren't named, such as most elements' outer s, or in no orbital, as between the atoms. Most metals' empty p shells aren't projected on, so their neighbours' counts and shares take in part of that weight.", "The empty d shell of Ca is projected on for the shares, and not for the counts.", "The empty d shell of Cs isn't projected on, so the other atoms' shares take in part of that weight.", "The d shell of Ca is wide enough to take in part of the neighbours' states, so its weight in the filled states can be too high.", "These states are calculated without spin–orbit coupling, which would split Cs 5p and Te 5p.", "The remaining notes are on the crystal's structure and ground state.", "Without spin–orbit coupling, a narrow gap in r²SCAN+rVV10 of a compound of Sb, Te, Hg or Tl can be too wide as well as too narrow.", "With spin–orbit coupling a gap in r²SCAN+rVV10 is usually too narrow, so it needn't be nearer the real one than the gap without."], "values": {"filled_shells": {"Cs 5p": {"electrons_per_atom": 6.0, "centre_eV": -8.58, "lower_mark_eV": -8.8, "upper_mark_eV": -8.5}, "Ga 4s": {"electrons_per_atom": 1.2, "centre_eV": -6.8, "lower_mark_eV": -11.4, "upper_mark_eV": -5.3}, "Ga 4p": {"electrons_per_atom": 2.0, "centre_eV": null, "lower_mark_eV": null, "upper_mark_eV": -2.0}, "Te 5s": {"electrons_per_atom": 1.8, "centre_eV": -10.47, "lower_mark_eV": -11.4, "upper_mark_eV": -7.4}, "Te 5p": {"electrons_per_atom": 4.8, "centre_eV": -1.75, "lower_mark_eV": -3.9, "upper_mark_eV": -0.6}}, "shares_within_0.3_eV_of_the_valence_band_top_percent": {"Te 5p": 96, "Ca 3d": 1, "the rest": 2}, "shares_within_0.3_eV_of_the_conduction_band_bottom_percent": {"Ga 4s": 32, "Te 5p": 30, "Ga 4p": 15, "Te 5s": 5, "Ca 3d": 5, "the rest": 11}, "shares_of_the_highest_filled_state_percent": {"Te 5p": 98, "the rest": 2}, "shares_of_the_lowest_empty_state_percent": {"Ga 4s": 31, "Te 5p": 24, "Ga 4p": 15, "Te 5s": 8, "Ca 3d": 7, "the rest": 14}}, "structure": {"cell": {"a": 4.404, "b": 16.815, "c": 12.026}, "sites": [["Cs", "4c", 0, 0.2602, 0.25], ["Ca", "4a", 0, 0, 0], ["Ga", "4c", 0, 0.548, 0.25], ["Te", "4c", 0, 0.9473, 0.25], ["Te", "8f", 0, 0.3733, 0.5656]], "relaxed_in": "r²SCAN+rVV10", "starting_structure": "a calculated one from the Open Quantum Materials Database"}, "ground_state": {"method": "r²SCAN+rVV10", "program": "our DFT code", "energy_above_hull_meV_per_atom": 38, "magnetic_order": "none"}, "notes_on_the_results": {"notes": ["Part of Ga 4p lies far down, among the s bands, which pull its lower mark down to −10.6 eV, and can pull its centre too, which comes out at −4.58 eV, so neither is given as a value.", "The highest energy at which Cs 5p holds most of the states is −8.40 eV, and the next band begins 2.15 eV above that."]}, "run_times": {"this_property": ["Our DFT code, r²SCAN+rVV10 single point with density of states, 2 runs (12 atoms, 147 k-points, 845-point k-mesh for the density of states): 47 to 71 s each on 16 vCPUs.", "Of these, the runs added for the analysis of the shells (methods run: r²SCAN+rVV10) used 13 vCPU-minutes.", "Of these, the runs added for the analysis of the band edges (methods run: r²SCAN+rVV10) used 19 vCPU-minutes.", "A calculation may also rest on runs that weren't added for it."]}}